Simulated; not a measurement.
{"formula": "Ag2CrF7", "space_group": "C2/c", "property": "magnetic ground state among collinear orders", "method": {"name": "r²SCAN+U (U = 1 eV on Cr)", "program": "dft", "known_error": "On oxides and halides with a U in our tests, it told rightly whether a magnet has a net moment or is an antiferromagnet in 158 of 184, missed measured ordered moments by 0.3 μB on average, and gave an order to 10 of 11 that really have none. Its competing phases and elements may have used any of our builds. Put on one zero, their energies agreed within 0.13 meV per atom in nine of ten, but about one magnetic run in fifty ended in another state."}, "notes": ["The moments are spins alone, and a site's is that within a sphere whose radius is about 0.4 of its atom's shortest bond.", "A label such as F1 counts that element's sites, in the structure's order."], "caution": "Some of these results are doubtful; see the notes after them.", "values": {"magnetic_order": "ferrimagnetic", "kind_of_order_is_decided_in_this_method": true, "net_moment_μB_per_formula_unit": 1.0, "magnetisation_T": 0.094, "site_moments_μB": {"Ag": -0.32, "Cr": 1.7, "F1": -0.14, "F2": -0.05, "F3": -0.03}, "list_of_orders": [{"order": "parallel spins on Cr with Ag opposed", "energy_meV_per_magnetic_atom": -41}, {"order": "spins opposed in none of the Cr–Cr pairs at 4.49 Å, all at 5.01 Å and all at 6.56 Å", "energy_meV_per_magnetic_atom": -35}, {"order": "spins opposed in all of the Cr–Cr pairs at 4.49 Å, all at 5.01 Å and none at 6.56 Å", "energy_meV_per_magnetic_atom": -25}, {"order": "spins opposed in half of the Cr–Cr pairs at 4.49 Å, half at 5.01 Å and all at 6.56 Å", "energy_meV_per_magnetic_atom": -25}, {"order": "parallel spins", "energy_meV_per_magnetic_atom": 0}]}, "structure": {"cell": {"a": 11.504, "b": 6.344, "c": 8.237, "beta": 124.75}, "sites": [["Ag", "8f", 0.1951, 0.0732, 0.2901], ["Cr", "4e", 0, 0.639, 0.25], ["F", "4e", 0, 0.9683, 0.25], ["F", "8f", 0.1123, 0.2834, 0.6576], ["F", "8f", 0.1233, 0.4062, 0.3295], ["F", "8f", 0.1404, 0.2986, 0.0132]], "relaxed_in": "r²SCAN+U (U = 1 eV on Cr)", "starting_structure": "a calculated one from the Alexandria database"}, "ground_state": {"method": "r²SCAN+U", "program": "dft", "energy_above_hull_meV_per_atom": 100}, "notes_on_the_results": {"notes": ["By their coarse meshes of k-points, the list's energies can be several meV off.", "Started from a learned potential's guess instead, DFT relaxes the crystal into another form, with space group P-1 and 13.95 Å³ per atom, which is 62 meV per atom lower, and which the energy above the hull doesn't count. That form is ferrimagnetic, with moments of up to 1.65 μB within atomic spheres.", "The pairs that F bridges at over 140° are Ag–F–Cr at 4.10 Å (143°) and 4.15 Å (155°), all opposed; and Ag–F–Ag at 4.15 Å (144°), all parallel.", "This is the lowest state found from 17 collinear starts. The list's distances and energies, per Cr, are from rougher runs with fewer k-points, on the structure relaxed from parallel spins. With the two compared states relaxed and with the full k-points, the best other state whose large spins aren't parallel lies 8.7 meV per Cr higher. The list leaves out further states, from −21 up.", "The electrons with a U may settle in several states, and this is the lowest that a search found in this cell.", "The crystal has moments on Ag, which has no U, and in our tests on such compounds so narrow a gap in r²SCAN+U was typically a seventh of HSE06's."]}}